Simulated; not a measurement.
{"formula": "SrSe3", "space_group": "Pc", "property": "spin–orbit splittings at the band edges", "method": {"name": "r²SCAN with spin–orbit coupling", "program": "dft", "known_error": "In our tests on 11 semiconductors with no atom heavier than tellurium, r²SCAN's split-off energies were typically 5% under the measured ones (in Carrier and Wei, arXiv:cond-mat/0403409), while its gaps are usually too narrow, and its spin splittings have had only one test against measurement (Sakano et al., arXiv:1205.3005)."}, "notes": ["The bands, and so the gap, were made self-consistent with spin–orbit coupling, with no atom moved.", "Coordinates of k are in the reciprocal axes of the conventional cell."], "caution": "Some of these results are doubtful; see the notes after them.", "values": {"r²SCAN_gap_without_the_coupling_eV": 0.73, "r²SCAN_gap_with_the_coupling_eV": 0.72, "valence_top_at": "near k = (0.5, 0.02, 0)", "conduction_bottom_at": "zone-boundary point k = (0.5, 0.5, 0)", "valence_spin_splitting_meV": 4, "valence_spin_splitting_coefficient_α_eV_Å": 0.12, "conduction_spin_splitting_meV": 0, "conduction_spin_splitting_coefficient_α_eV_Å": 0.29}, "structure": {"cell": {"a": 5.279, "b": 7.351, "c": 7.458, "beta": 128.67}, "sites": [["Sr", "2a", 0, 0.2412, 0], ["Se", "2a", 0.0123, 0.2088, 0.4639], ["Se", "2a", 0.3176, 0.4052, 0.7881], ["Se", "2a", 0.607, 0.1036, 0.4906]], "relaxed_in": "r²SCAN+rVV10", "starting_structure": "a calculated one from the Alexandria database"}, "ground_state": {"method": "r²SCAN+rVV10", "program": "dft", "energy_above_hull_meV_per_atom": 45, "magnetic_order": "none"}, "notes_on_the_results": {"notes": ["r²SCAN's gap with the coupling, 0.72 eV, is well under HSE06's with spin–orbit coupling, 1.26, which can make the spin splittings many times too large.", "Without the coupling, neither edge is a threefold level that lies clear of the other bands, so no split-off energy is given.", "Spins at the valence edge: the band's two branches lie 4.2 meV apart. The edge lies 0.018 Å⁻¹ from the zone-boundary point k = (0.5, 0, 0), where time reversal makes them meet, and under 1 meV higher than the band there. Near that point they part by 2αk, with a linear coefficient α of 0.12 eV Å along [0 1 0], 0.06 roughly along [1 0 0], and next to nothing at right angles to both. The spins mix Rashba's pattern with Dresselhaus's. Their component along any one axis makes up at most 77% of their squared length, with each direction of k weighted by its splitting squared. Rashba's pattern makes up 27% of the spins' squared length, with the same weights.", "Spins at the conduction edge: the band's two branches lie within 1 meV of each other. Near the zone-boundary point k = (0.5, 0.5, 0) they part by 2αk, with a linear coefficient α of 0.29 eV Å roughly along [3 0 1] and next to nothing across it. The spins keep mostly to one axis, along [0 1 0]. Their component along it makes up 100% of their squared length, with each direction of k weighted by its splitting squared. Rashba's pattern makes up 55% of the spins' squared length, with the same weights.", "The remaining notes are on the crystal's structure and ground state.", "Another structure of this formula, one built by analogy with a form of BaSe₃, in space group P-42_1m, lies 13 meV per atom below the crystal.", "At its size, the gap in r²SCAN+rVV10 is typically 20 to 40% too narrow, by our tests, and can be under half the real one."]}, "run_times": {"this_property": ["r²SCAN single point, 2 runs (8 atoms): 9 s (45 k-points) and 23 s (168 k-points) on 4 vCPUs (AMD EPYC).", "r²SCAN single point with band energies, 2 runs (8 atoms, 45 k-points): 17 s (bands at 40 k-points) and 33 s (bands at 97 k-points) on 4 vCPUs (AMD EPYC).", "r²SCAN+SOC single point with band energies (8 atoms, 45 k-points, with a search for the band edges over many further k-points): 44 s on 16 vCPUs (AMD EPYC).", "Together these used 17 vCPU-minutes."]}}